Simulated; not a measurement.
{"conductor": "RuAl (CsCl type)", "boundary": "Σ3 (111)[1-10] symmetric tilt boundary", "disorientation_deg": 60.0, "guest": "Ta in place of Al", "series": ["The resistance that guests add to the Σ3 (111)[1-10] symmetric tilt boundary of RuAl (CsCl type)", "The resistance that Ta adds to conductors' grain boundaries"], "method": "Landauer transmission at zero bias between two semi-infinite perfect crystals, from plane-wave PAW DFT in our DFT code, in r²SCAN, PBEsol and LAK (the meta-GGA of Lebeda, Aschebrock and Kümmel), all on one structure. The junction's potential comes from a slab of 55 atoms, with about 15 Å or more of each crystal, k-points that span 38 Å or more, a Gaussian smearing of 0.1 eV and no search for lower electronic states. Each crystal's potential comes from a bulk run of its own. The plane waves fade out smoothly around 450 eV in r²SCAN, 360 eV in PBEsol and 570 eV in LAK. The conductance per area, G, is averaged over the electrons' energies at 300 K, with the atoms at rest, and is summed over 1,362 inequivalent k-points in r²SCAN, which the program refined. With G₁ and G₂ the perfect crystals' ballistic conductances, the specific resistance is 1/G − (1/G₁ + 1/G₂)/2, a formula that takes the arriving electrons' directions to be randomised. 1 fΩ m² is 10⁻¹⁵ Ω m². Those sizes and methods are of the cell with 6.49 guests per nm². The clean boundary has the same cutoffs, in its own repeat.", "structure_found_by": "The clean boundary is flat, ordered and at 0 K. 1,140 trials on interatomic potentials, ranked by the learned potential PET-MAD, proposed its forms, at the crystal's own composition. r²SCAN relaxed the best in a periodic bicrystal, whose boundaries are about 12 Å apart, and this is the lowest that ended soundly, or the simplest that ties with it. It was then set between two perfect crystals at r²SCAN's lattice, which were held at the offset of that bicrystal's grains, and r²SCAN relaxed the 19 Å between them again, in a slab with about 7 Å or more of each. At 1.62 guests per nm², a learned potential proposed the guest's sites, r²SCAN relaxed 2 of them, and the lowest sound one was taken. Each denser cell starts from that site in a smaller repeat, with no new search, so it needn't be the lowest form at its coverage, and whether it would form wasn't calculated. Every cell was relaxed as a bicrystal with guests at one of its two boundaries, whose grains could part and slide, and then between perfect crystals as the clean one was. The guests are an ordered array, and not a random one. The dilute guest had no moment over 0.1 μB, so no cell has spin.", "tests": "On 15 ordered grain boundaries in 11 conductors, 25 Å of each crystal in the slab changed the resistance by at most 0.5%. Relaxing a region about 10 Å thicker around each of those boundaries changed its resistance by at most 2%. As a second code, SIESTA with TBtrans repeated 200 of our smaller ordered boundaries in PBEsol, on the same structures and by the same formula. Of those, 95 had a guest, and 183 were drawn at random. It gave no result on 2 more. Our DFT code's whole resistance differed from SIESTA's by a median 1.3%, and by at most 20%. In seven null tests, in which the guest was the host's own atom in a shaken supercell, the resistance came within 1.5% of the clean boundary's, and our margin for a real change is twice that. Without the refined run, what the guests add in the main method moved by a median 0.2% of the clean boundary's resistance, and by at most 3%, in 51 cells of 19 cases. A null test at copper's coherent twin was then 3.6% off, so without that run the margin is 7% at a boundary that reflects under a tenth.", "lab_check": "We found no usable measurement of what a known amount of an impurity adds to a boundary's resistance. On elemental metals' clean boundaries this method missed its lab check, as in earlier studies, since real polycrystals resisted up to several times as much.", "the_dilute_site": {"about": "In r²SCAN, PBEsol and RPBE, on r²SCAN's structures, scaled to each method's lattice, at a fixed length and at 0 K. A negative energy favours the boundary over the guest's lowest such site in the bulk. In 20 tests, twice the area moved such an energy by about 0.04 eV on average (3 to 6% of the mean size), and by 0.2 eV at most. The lab check above isn't of these energies.", "sort": "in place of Al", "distance_from_the_boundary's_plane_A": 1.95, "segregation_energy_eV": {"r²SCAN": 0.62, "PBEsol": 0.56, "RPBE": 0.55}}, "by_coverage": [{"guests_per_nm2": 1.62, "guests'_spacing_along_their_rows_and_between_those_A": [8.4, 7.3], "doubts": ["Some of these results are doubtful; see the notes after them."], "results": {"r²SCAN": {"specific_resistance_fOhm_m2": 1.4, "conductance_per_fOhm_m2": 0.4719, "perfect_crystal's_ballistic_conductance_per_fOhm_m2": 1.39, "percent_of_channels_reflected": 66.0, "program's_estimate_of_the_k_sum's_error_in_the_conductance_percent": 0.6}, "PBEsol": {"specific_resistance_fOhm_m2": 1.37, "conductance_per_fOhm_m2": 0.4774, "perfect_crystal's_ballistic_conductance_per_fOhm_m2": 1.39, "percent_of_channels_reflected": 65.5, "program's_estimate_of_the_k_sum's_error_in_the_conductance_percent": 0.7}, "LAK": {"specific_resistance_fOhm_m2": 1.43, "conductance_per_fOhm_m2": 0.4642, "perfect_crystal's_ballistic_conductance_per_fOhm_m2": 1.39, "percent_of_channels_reflected": 66.5, "program's_estimate_of_the_k_sum's_error_in_the_conductance_percent": 0.7}}, "clean_boundary's_specific_resistance_fOhm_m2": {"r²SCAN": 1.5, "PBEsol": 1.5, "LAK": 1.53}, "added_resistance_fOhm_m2": {"r²SCAN": -0.11, "PBEsol": -0.12, "LAK": -0.1}, "added_as_percent_of_the_clean": {"r²SCAN": -7, "PBEsol": -8, "LAK": -6}, "agreement": "All 3 methods with a value have it lower the resistance, by 6% to 8%.", "in_r²SCAN": {"guest's_neighbours_within_1.25_times_its_shortest_bonds_A": {"Ru": [2.57, 2.59, 2.59, 2.59, 2.61, 2.61, 2.61], "Al": [3.03, 3.03, 3.03, 3.1, 3.1, 3.1]}, "widening_over_the_clean_boundary_A": 0.05, "grains'_slide_from_the_start_A": 0.0, "largest_change_in_a_distance_under_3.5_A_from_the_start_A": 0.02, "guest's_Bader_charge_e": 1.38}, "notes_on_the_results": {"doubts": ["In r²SCAN and PBEsol and LAK this cell or the clean one lacks the second, refined self-consistent run, so their difference is less sure."]}}, {"guests_per_nm2": 3.24, "guests'_spacing_along_their_rows_and_between_those_A": [4.2, 7.3], "doubts": ["Some of these results are doubtful; see the notes after them."], "results": {"r²SCAN": {"specific_resistance_fOhm_m2": 1.38, "conductance_per_fOhm_m2": 0.4764, "perfect_crystal's_ballistic_conductance_per_fOhm_m2": 1.39, "percent_of_channels_reflected": 65.7, "program's_estimate_of_the_k_sum's_error_in_the_conductance_percent": 0.8}, "PBEsol": {"specific_resistance_fOhm_m2": 1.33, "conductance_per_fOhm_m2": 0.4884, "perfect_crystal's_ballistic_conductance_per_fOhm_m2": 1.39, "percent_of_channels_reflected": 64.8, "program's_estimate_of_the_k_sum's_error_in_the_conductance_percent": 0.8}, "LAK": {"specific_resistance_fOhm_m2": 1.43, "conductance_per_fOhm_m2": 0.4646, "perfect_crystal's_ballistic_conductance_per_fOhm_m2": 1.39, "percent_of_channels_reflected": 66.5, "program's_estimate_of_the_k_sum's_error_in_the_conductance_percent": 0.8}}, "clean_boundary's_specific_resistance_fOhm_m2": {"r²SCAN": 1.5, "PBEsol": 1.5, "LAK": 1.53}, "added_resistance_fOhm_m2": {"r²SCAN": -0.13, "PBEsol": -0.17, "LAK": -0.1}, "added_as_percent_of_the_clean": {"r²SCAN": -8, "PBEsol": -11, "LAK": -6}, "agreement": "All 3 methods with a value have it lower the resistance, by 6% to 11%.", "in_r²SCAN": {"guest's_neighbours_within_1.25_times_its_shortest_bonds_A": {"Ru": [2.59, 2.59, 2.59, 2.6, 2.61, 2.61, 2.61], "Al": [3.02, 3.02, 3.05, 3.09, 3.09, 3.13]}, "widening_over_the_clean_boundary_A": 0.12, "grains'_slide_from_the_start_A": 0.0, "largest_change_in_a_distance_under_3.5_A_from_the_start_A": 0.12, "guest's_Bader_charge_e": 1.38}, "notes_on_the_results": {"doubts": ["In r²SCAN and PBEsol and LAK this cell or the clean one lacks the second, refined self-consistent run, so their difference is less sure."]}}, {"guests_per_nm2": 6.49, "guests'_spacing_along_their_rows_and_between_those_A": [4.2, 3.7], "doubts": ["Some of these results are doubtful; see the notes after them."], "results": {"r²SCAN": {"specific_resistance_fOhm_m2": 2.05, "conductance_per_fOhm_m2": 0.3609, "perfect_crystal's_ballistic_conductance_per_fOhm_m2": 1.39, "percent_of_channels_reflected": 74.0, "program's_estimate_of_the_k_sum's_error_in_the_conductance_percent": 0.8}, "PBEsol": {"specific_resistance_fOhm_m2": 1.89, "conductance_per_fOhm_m2": 0.3828, "perfect_crystal's_ballistic_conductance_per_fOhm_m2": 1.38, "percent_of_channels_reflected": 72.3, "program's_estimate_of_the_k_sum's_error_in_the_conductance_percent": 0.8}, "LAK": {"specific_resistance_fOhm_m2": 2.24, "conductance_per_fOhm_m2": 0.3383, "perfect_crystal's_ballistic_conductance_per_fOhm_m2": 1.39, "percent_of_channels_reflected": 75.7, "program's_estimate_of_the_k_sum's_error_in_the_conductance_percent": 0.9}}, "clean_boundary's_specific_resistance_fOhm_m2": {"r²SCAN": 1.5, "PBEsol": 1.5, "LAK": 1.53}, "added_resistance_fOhm_m2": {"r²SCAN": 0.55, "PBEsol": 0.39, "LAK": 0.71}, "added_as_percent_of_the_clean": {"r²SCAN": 36, "PBEsol": 26, "LAK": 46}, "agreement": "All 3 methods with a value have it raise the resistance, by 26% to 46%.", "in_r²SCAN": {"guest's_neighbours_within_1.25_times_its_shortest_bonds_A": {"Ru": [2.59, 2.59, 2.59, 2.6, 2.6, 2.6, 2.61], "Al": [3.04, 3.04, 3.04, 3.15, 3.15, 3.15]}, "widening_over_the_clean_boundary_A": 0.21, "grains'_slide_from_the_start_A": 0.01, "largest_change_in_a_distance_under_3.5_A_from_the_start_A": 0.21, "guest's_Bader_charge_e": 1.36}, "notes_on_the_results": {"doubts": ["In r²SCAN and PBEsol and LAK this cell or the clean one lacks the second, refined self-consistent run, so their difference is less sure."]}}], "the_boundary": {"about": "In r²SCAN, for the clean boundary in the periodic bicrystal. A bond joins unlike atoms within 3.23 Å. An atom is disturbed if its neighbours lie, as a root mean square, over a tenth of the shortest bond from their places in either grain.", "lattice_constants_A": [2.983, 2.983, 2.983], "energy_J_m2": 1.557, "excess_volume_A3_per_A2": 0.43, "repeat's_area_A2": 15.4, "the_boundary's_plane_is": "a mirror", "disturbed_atoms_per_nm2": 32.4, "net_bonds_missing_per_nm2": 13.0, "shortest_distances_A": {"bicrystal": {"Al–Al": 2.92, "Al–Ru": 2.49, "Ru–Ru": 2.32}, "bulk": {"Al–Al": 2.98, "Al–Ru": 2.58, "Ru–Ru": 2.98}}}, "structure_at_6.49_guests_per_nm2": {"guest's_place_among_the_atoms_between_counted_from_0": 8, "repeat_in_the_plane_A": [[4.2186, 0.0, 0.0], [2.1093, 3.6535, 0.0]], "lower_crystal": {"fills_the_heights_below_A": 3.205, "vectors_A": [[-2.1093, 3.6535, 0.0], [-4.2186, 0.0, 0.0], [-2.1093, 1.2178, 1.7223]], "atoms_A": [["Ru", 2.106, -0.001, 6.219], ["Al", 2.106, -0.001, 8.802]]}, "atoms_between_A": [["Al", 2.107, -0.001, 3.637], ["Ru", 2.107, 2.435, 4.492], ["Al", 4.216, 1.217, 5.357], ["Ru", 2.107, 0.0, 6.23], ["Al", 2.107, 2.435, 7.08], ["Ru", 4.216, 1.218, 7.995], ["Al", 2.107, 0.0, 8.782], ["Ru", 2.107, 2.436, 9.715], ["Ta", 4.216, 1.218, 10.603], ["Ru", 2.107, 0.0, 11.512], ["Al", 2.108, 2.436, 12.597], ["Ru", 2.108, 0.001, 13.864], ["Al", 4.217, 1.219, 14.614], ["Ru", 2.108, 2.436, 15.267], ["Al", 2.108, 0.001, 16.445], ["Ru", 4.217, 1.219, 17.156], ["Al", 2.108, 2.437, 18.015], ["Ru", 2.108, 0.001, 18.934], ["Al", 4.218, 1.219, 19.752], ["Ru", 2.109, 2.437, 20.633], ["Al", 2.109, 0.001, 21.506]], "upper_crystal": {"fills_the_heights_above_A": 21.924, "vectors_A": [[2.1093, -3.6535, 0.0], [4.2186, 0.0, 0.0], [2.1093, -1.2178, 1.7223]], "atoms_A": [["Ru", 2.109, 0.002, 18.91], ["Al", 2.109, 0.002, 21.493]]}}, "notes_on_the_results": {"doubts": ["In r²SCAN the guest hardly binds to this boundary, if at all, so it wouldn't gather there. Its site lies 1.9 Å from the plane."]}, "run_times": ["r²SCAN relaxation between two leads, in our DFT code, 2 runs (37 atoms): 12 to 170 s each on 16 vCPUs (AMD EPYC, Intel Xeon).", "r²SCAN relaxation of a bicrystal and its third vector, in our DFT code, 2 runs (112 atoms): 30 to 118 s each on 32 vCPUs (Intel Xeon).", "r²SCAN relaxation between two leads, in our DFT code, 2 runs (74 to 148 atoms): 121 to 204 s each on 32 vCPUs (Intel Xeon).", "r²SCAN transmission in our DFT code, 2 runs (110 to 220 atoms): 1,044 to 3,160 s each on 32 vCPUs (AMD EPYC, Intel Xeon).", "PBEsol transmission in our DFT code, 2 runs (110 to 220 atoms): 854 to 2,499 s each on 32 vCPUs (AMD EPYC).", "LAK transmission in our DFT code, 2 runs (110 to 220 atoms): 1,874 to 5,788 s each on 32 vCPUs (Intel Xeon).", "r²SCAN transmission in our DFT code, 2 runs (55 atoms): 186 to 1,891 s each on 16 vCPUs (Intel Xeon).", "PBEsol transmission in our DFT code, 2 runs (55 atoms): 139 to 1,090 s each on 16 vCPUs (Intel Xeon 6975P-C).", "LAK transmission in our DFT code, 2 runs (55 atoms): 338 to 2,717 s each on 16 vCPUs (Intel Xeon).", "r²SCAN relaxation of a bicrystal and its third vector, in our DFT code, 4 runs (28 to 56 atoms): 13 to 178 s each on 16 vCPUs (Intel Xeon)."]}